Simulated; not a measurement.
{"film": "amorphous As₂Se₃", "guest": "Zn", "charge": "0", "method": "Plane-wave PAW DFT in our DFT code, at Γ, in fixed periodic cells with one added atom of the guest. Many starts were proposed by a learned potential, and r²SCAN found every structure here, with a cutoff of 330 eV, coarse grids and a held total spin. Energies are single points at those structures, with a free spin and the program's search for lower electronic states, in r²SCAN, r²SCAN+rVV10 and PBEsol at 570 eV, and in HSE06 and DD-PBE0 at 510 eV. (The cutoffs are smooth, and the program's warnings quote their upper ends, 10% higher.) Another method may prefer another site, spin or path than r²SCAN's. DD-PBE0 is PBE0 with 1/ε∞ of exact exchange, here 0.13. A full shell with a wide gap was tested for a magnetic state only in r²SCAN. There is no spin–orbit coupling, and no thermal or zero-point term. A cell's highest filled and lowest empty Kohn–Sham levels are given where they lie at the guest, shifted for its images, which can put them outside the gap.", "cells": "The film is modelled by 6 periodic cells, with no surface, which were chosen from 10 for a low energy and a wide gap. First a learned NEP potential quenched them from the melt at a median rate of about 0.5 K/ps under 0.3 GPa, and the learned PET-MAD-S 1.6 annealed those. r²SCAN, in an earlier build of our DFT code, then aged each by keeping whichever of over 100 local disturbances lowered it, and r²SCAN+rVV10 relaxed it to zero stress. This record uses 2 of them.", "check_against_measurements": "This film and charge haven't been checked. In the method's main check, which it missed, singly charged ions' barriers in SiO₂ and As₂Se₃ were about a quarter too low. Six looser comparisons were from 56% too low to 31% too high, and four disputed or doubtful measurements were missed by factors of 2 to 9.", "known_errors": "Cells' barriers scatter by a median 21% of their mean. A missed chain leaves a barrier too high, and a missed site too low. Searched twice as hard from another seed, 11 barriers under 2.8 eV moved by a mean of 7% (37% at worst). Higher ones are usually too high: 11 moved by a mean of 12% (39% at worst), mostly downwards. The RPA, at r²SCAN's structures, differed from 113 full shells' barriers by a mean of 4%, and VASP's r²SCAN from 14 barriers by 1%. In cells four times as large, 9 barriers at charge +1 moved by a mean of 1.4%, and 3 other saddles weren't found again. Real films have rarer and deeper traps, and other defects, than a few small cells do.", "film_alone": {"atoms_in_a_cell": {"As": 42, "Se": 63}, "density_g_per_cm3": 4.47, "r²SCAN_permittivity_at_Γ_as_a_median_of_three_cells": {"static": 10.57, "optical": 7.47}, "gap_at_Γ_eV": {"r²SCAN": 1.52, "r²SCAN+rVV10": 1.5, "PBEsol": 1.23, "HSE06": 2.0, "DD-PBE0": 2.0}, "flaws_summed_over_these_cells": {"As with 4 bonds": 1, "Se with 3 bonds": 2, "Se with 1 bonds": 1}}, "definitions": "A cell's barrier is the highest top on the lowest chain of hops found that takes the guest from its lowest site to a site at least 10 Å away, and counts from the lowest site. The search, in r²SCAN, pulled the guest from the low sites in many directions, ran elastic bands between some of them, converged the saddles that mattered, and relaxed to both sides of each. The other methods were run only at the first site and r²SCAN's one or two highest tops, so they can miss their own highest. It's that atom's own barrier, with no field and no other defect. The charge is the whole cell's, and the barrier has no correction for its images. The film's strain energy is that of its atoms as they stand, with the guest taken away, over the untouched film. Its lasting change compares the last site with the first, each emptied and relaxed. Two of the film's atoms count as bonded up to 0.33 Å over their covalent radii's sum, unless both are Si, Ge, B or P and they share two or more N, O or C neighbours. A bond is listed as broken or made only if their distance also changes by over 0.5 Å, and a metal's contacts with metals, Si or Ge aren't listed.", "this_charge's_mean_energy_over_the_stablest_at_mid-gap_eV": {"r²SCAN": 0.0, "HSE06": 0.0}, "mean_barrier_eV": {"r²SCAN": 1.31, "r²SCAN+rVV10": 1.32, "PBEsol": 1.03, "HSE06": 1.23, "DD-PBE0": 1.21}, "methods_spread_percent_of_r²SCAN's": 22, "methods_agree_on_the_cells'_order": true, "rates": {"about": "log₁₀ of the rate a second of such a move, from each method's mean barrier, with an assumed prefactor of 10¹³ a second, no field, and the film and the charge unchanged. An error of 0.2 eV is 1.5 powers of ten at 400 °C.", "100 °C": {"r²SCAN": -4.7, "r²SCAN+rVV10": -4.8, "PBEsol": -0.9, "HSE06": -3.6, "DD-PBE0": -3.3, "r²SCAN's_slowest_and_fastest_cells": [-5.5, -3.9]}, "400 °C": {"r²SCAN": 3.2, "r²SCAN+rVV10": 3.1, "PBEsol": 5.3, "HSE06": 3.8, "DD-PBE0": 3.9, "r²SCAN's_slowest_and_fastest_cells": [2.7, 3.6]}}, "by_cell": {"cell 1": {"search": "146 pulls and 3 bands met 131 sites and 15 converged saddles, in 7,738 force calls, of which the last 4,023 gained little or nothing.", "barrier_eV": {"r²SCAN": 1.37, "r²SCAN+rVV10": 1.37, "PBEsol": 1.02, "HSE06": 1.26, "DD-PBE0": 1.23}, "r²SCAN": {"lowest_site": {"film's_bonds_changed": {"broken": {"As–Se": 2, "Se–Se": 1}, "made": {"As–Se": 2}}, "neighbours_Å": "Se 2.40, Se 2.42, Se 2.49, Se 2.56", "guest's_Bader_charge_e": 0.78, "cell's_moment_μB": 0, "film's_strain_energy_eV": 1.65, "atoms_within_3.6_Å_of_the_guest_xyz": "Se -0.74 -0.12 2.29; Se 2.28 0.29 -0.75; Se -0.34 -2.01 -1.44; Se -1.12 2.26 -0.41; Se 1.91 -2.15 1.79; As 2.80 -2.02 -0.49"}, "highest_top": {"distance_from_the_lowest_site_Å": 7.0, "film's_bonds_changed_since_then": {"broken": {"As–Se": 7}, "made": {"As–Se": 8}}, "neighbours_Å": "Se 2.38, Se 2.53, Se 2.54, Se 2.58", "guest's_Bader_charge_e": 0.83, "cell's_moment_μB": 0, "film's_strain_energy_eV": 2.35, "atoms_within_3.6_Å_of_the_guest_xyz": "Se 1.59 0.63 1.66; Se -1.40 -1.73 1.20; Se -1.69 1.12 -1.54; Se 1.66 -0.38 -1.93; Se 2.34 -2.54 0.95"}, "hops": [{"top_eV": 0.76, "neighbours_at_the_top_Å": "Se 2.36, Se 2.51, Se 2.55, Se 2.65", "next_site_eV": 0.52, "neighbours_there_Å": "Se 2.39, Se 2.46, Se 2.50, Se 2.56", "guest_moves_Å": 2.5, "film's_largest_move_Å": 0.8, "lesser_sites_passed": 1}, {"top_eV": 1.09, "neighbours_at_the_top_Å": "Se 2.28, Se 2.31, As 2.96", "next_site_eV": 0.75, "neighbours_there_Å": "Se 2.38, Se 2.42, Se 2.50, Se 2.52, As 2.94", "guest_moves_Å": 2.7, "film's_largest_move_Å": 1.1}, {"top_eV": 1.19, "neighbours_at_the_top_Å": "Se 2.40, Se 2.40, Se 2.57, Se 2.96", "next_site_eV": 0.93, "neighbours_there_Å": "Se 2.44, Se 2.44, Se 2.50, Se 2.56", "guest_moves_Å": 4.2, "film's_largest_move_Å": 2.3, "lesser_sites_passed": 3}, {"top_eV": 1.31, "neighbours_at_the_top_Å": "Se 2.43, Se 2.46, Se 2.47, Se 2.93", "next_site_eV": 0.8, "neighbours_there_Å": "Se 2.45, Se 2.48, Se 2.52, Se 2.54", "guest_moves_Å": 1.1, "film's_largest_move_Å": 1.7}, {"top_eV": 1.37, "top_is": "a site with next to no barrier beside it", "neighbours_at_the_top_Å": "Se 2.38, Se 2.53, Se 2.54, Se 2.58", "next_site_eV": 0.44, "neighbours_there_Å": "Se 2.33, Se 2.36, Se 2.54", "guest_moves_Å": 3.5, "film's_largest_move_Å": 1.8, "lesser_sites_passed": 2}, {"top_eV": 1.12, "neighbours_at_the_top_Å": "Se 2.32, Se 2.48, As 2.52, Se 2.86", "next_site_eV": 1.03, "neighbours_there_Å": "Se 2.32, Se 2.52, Se 2.55, As 2.57", "guest_moves_Å": 1.9, "film's_largest_move_Å": 0.6}], "film's_bonds_changed_at_the_end": {"broken": {"As–Se": 7}, "made": {"As–Se": 6}}, "lasting_change_in_the_film_eV": 0.78}}, "cell 2": {"search": "194 pulls and 13 bands met 136 sites and 16 converged saddles, in 9,098 force calls, of which the last 3,985 gained little or nothing.", "barrier_eV": {"r²SCAN": 1.25, "r²SCAN+rVV10": 1.26, "PBEsol": 1.05, "HSE06": 1.21, "DD-PBE0": 1.19}, "r²SCAN": {"lowest_site": {"film's_bonds_changed": {"broken": {"As–Se": 5}, "made": {"As–Se": 2, "As–As": 1}}, "neighbours_Å": "Se 2.38, Se 2.46, Se 2.50, Se 2.53", "guest's_Bader_charge_e": 0.78, "cell's_moment_μB": 0, "film's_strain_energy_eV": 1.55, "atoms_within_3.6_Å_of_the_guest_xyz": "Se -1.96 1.28 0.47; Se 1.69 0.55 -1.71; Se 0.13 -2.19 -1.21; Se 1.58 -0.02 1.98; As -2.32 -1.44 1.82; As -1.31 1.83 2.69; As 3.45 -0.67 0.54"}, "highest_top": {"distance_from_the_lowest_site_Å": 5.7, "film's_bonds_changed_since_then": {"broken": {"As–Se": 2}, "made": {"As–Se": 2}}, "neighbours_Å": "Se 2.33, Se 2.33, Se 2.53", "guest's_Bader_charge_e": 0.78, "cell's_moment_μB": 0, "film's_strain_energy_eV": 2.18, "atoms_within_3.6_Å_of_the_guest_xyz": "Se 1.37 -1.60 -0.99; Se -1.79 0.49 1.41; Se -0.26 2.23 -1.17; Se 0.10 -2.98 0.50; As -1.10 2.74 1.05"}, "hops": [{"top_eV": 0.71, "neighbours_at_the_top_Å": "Se 2.35, Se 2.43, Se 2.47", "next_site_eV": 0.5, "neighbours_there_Å": "Se 2.40, Se 2.48, Se 2.49, Se 2.52", "guest_moves_Å": 2.7, "film's_largest_move_Å": 1.0, "lesser_sites_passed": 3}, {"top_eV": 0.68, "neighbours_at_the_top_Å": "Se 2.35, Se 2.42, Se 2.45", "next_site_eV": 0.1, "neighbours_there_Å": "Se 2.37, Se 2.48, Se 2.50, Se 2.51", "guest_moves_Å": 3.2, "film's_largest_move_Å": 0.9, "lesser_sites_passed": 2}, {"top_eV": 1.25, "neighbours_at_the_top_Å": "Se 2.33, Se 2.33, Se 2.53", "next_site_eV": 0.69, "neighbours_there_Å": "Se 2.38, Se 2.50, Se 2.51, Se 2.54", "guest_moves_Å": 6.1, "film's_largest_move_Å": 1.0, "lesser_sites_passed": 6}, {"top_eV": 0.85, "top_is": "the highest point of a pull or a band, as no saddle converged", "neighbours_at_the_top_Å": "Se 2.30, Se 2.35, Se 2.48, As 3.00", "next_site_eV": 0.56, "neighbours_there_Å": "Se 2.38, Se 2.40, Se 2.52, As 2.63", "guest_moves_Å": 3.1, "film's_largest_move_Å": 0.5, "lesser_sites_passed": 1}], "film's_bonds_changed_at_the_end": {"broken": {"As–Se": 3}, "made": {"As–Se": 3}}, "lasting_change_in_the_film_eV": 0.17}}}, "doubts": ["Some of these results are doubtful; see the notes after them."], "notes_on_the_results": {"doubts": ["At the lowest site in cell 1, the guest binds to or undoes a flaw of the cell's own (As with 4 bonds, Se with 3 bonds), which may hold some of the charge, and may be rarer in a real film.", "In cell 1 the guest leaves the film damaged, so a lower way probably exists, which may be a collective one.", "At the lowest site in cell 2, the guest binds to or undoes a flaw of the cell's own (Se with 1 bonds, Se with 3 bonds), which may hold some of the charge, and may be rarer in a real film."]}, "run_times": ["further relaxations at one charge, in r²SCAN at the searches' cutoff, in our DFT code, 2 runs (106 atoms): 120 to 128 s each on one H100.", "a stretch of the search for hops, in r²SCAN at the searches' cutoff, in our DFT code, 2 runs (106 atoms): 836 to 1,057 s each on one H100.", "single points in r²SCAN, with the search for lower states, in our DFT code, 8 runs (105 to 106 atoms): 475 to 2,258 s each on 8 vCPUs (AMD EPYC 9755).", "single points in r²SCAN, then r²SCAN+rVV10, then PBEsol, with the search for lower states, in our DFT code, 5 runs (106 atoms): 332 to 606 s each on 8 vCPUs (AMD EPYC 9755).", "single points in HSE06, then DD-PBE0, with the search for lower states, in our DFT code, 5 runs (106 atoms): 22 to 56 s each on one H100.", "relaxations of the film with the guest taken out, in r²SCAN at the searches' cutoff, in our DFT code, 2 runs (105 atoms): 773 to 783 s each on 4 vCPUs (AMD EPYC 9755).", "bands that could complete a lower chain, in r²SCAN at the searches' cutoff, in our DFT code (106 atoms): 35 s on one H100."]}